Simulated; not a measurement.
{"formula": "HgCdSe2", "space_group": "I-42d", "property": "second-order optical susceptibility", "method": {"name": "r²SCAN perturbation theory to third order, for the electrons at low frequency with the ions held, on the structure from r²SCAN+rVV10", "program": "The DFT code, with our own scripts for the figures over directions", "known_error": "The error of these figures isn't known, since our tests against measurement counted no such run."}, "notes": ["The response has local fields but no excitons, and keeps r²SCAN's own gap, which is about 0.2 eV on its k-mesh, though a mesh can miss the band edges.", "A direction in square brackets is a lattice vector's.", "If spin–orbit coupling, which this response leaves out, makes the real gap narrower than r²SCAN's is without it, the electrons' response is probably larger, and if it closes or inverts the gap these values don't hold.", "The remaining notes are on the crystal's structure and ground state.", "The ground state's two gaps alone don't show whether spin–orbit coupling has inverted the bands."], "caution": "Some of these results are doubtful; see the notes after them.", "structure": {"cell": {"a": 6.117, "c": 12.268}, "sites": [["Hg", "4a", 0, 0, 0], ["Cd", "4b", 0, 0, 0.5], ["Se", "8d", 0.2531, 0.25, 0.125]], "relaxed_in": "r²SCAN+rVV10", "starting_structure": "a calculated one from the Alexandria database"}, "values": {"powder_d_pm_per_V": null, "largest_d_with_pump_and_harmonic_polarised_alike_pm_per_V": null}, "ground_state": {"method": "r²SCAN+rVV10", "program": "dft", "energy_above_hull_meV_per_atom": 17, "magnetic_order": "none"}, "notes_on_the_results": {"notes": ["This run failed a check, so its figures are only in these notes, as calculated, and aren't given as values. In r²SCAN+rVV10 the gap is only 0.16 eV, under our limit of 0.3 eV, below which a response of third order may be far off. In r²SCAN+rVV10 the least direct gap is only 0.16 eV, under our limit of 0.7 eV, below which a response of third order depends strongly on the gap, and may not be converged.", "d = χ⁽²⁾/2 in pm/V, with x, y and z along a, b and c: d₁₄ = +263, and symmetry gives the rest.", "Kurtz and Perry's root mean square over orientations, as for a powder, is 222 pm/V. With the pump and its harmonic polarised alike, d reaches 304 pm/V, along [221].", "The electrons' refractive index at low frequency is 3.182 for light polarised across c and 3.189 along it. Miller's ratio, the powder's d over the cube of the mean susceptibility of 9.14, is 0.291 pm/V. The run bounds its own numerical error at 0.12 pm/V in an entry of d.", "The remaining notes are on the crystal's structure and ground state.", "In r²SCAN+rVV10, a gap as narrow as this crystal's is often half the real one, or less."]}, "run_times": {"this_property": ["r²SCAN DFPT Raman tensors and χ⁽²⁾ with their ground state (8 atoms, 4×4×4 k-mesh, 8×8×8 k-mesh for the density and further k-points of its own for the field's response): 43 min on 16 vCPUs (Intel Xeon)."]}}